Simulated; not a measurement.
{"formula": "Ca2InVO6", "space_group": "P2_1/c", "property": "electronic permittivity and Born charges", "method": {"name": "HSE06 perturbation theory, with the ions held, on the structure from r²SCAN", "program": "dft", "known_error": "In our tests of HSE06 on 19 crystals without moments, the electronic permittivity was typically 2% from the measured one, and at worst 35% too low."}, "notes": ["The indices and the reflectance, at normal incidence, hold well below the gap and above the vibrations, and the polarisability is by Clausius and Mossotti's relation. A single permittivity is a mean over directions, and the single index and the reflectance follow from the mean electronic permittivity. The principal indices are listed lowest first, and the birefringence is their spread.", "Tensors have x along a and y in the plane of a and b, and a Born tensor is that of the atom at its site's listed position, with a row for each direction of the field. An element's sites are numbered in the structure's order.", "The structure's stability wasn't tested in HSE06.", "The remaining notes are on the crystal's structure and ground state.", "In our tests on thirteen oxides of pentavalent V, the gap in r²SCAN was from 13% narrower than the measured one to 30% wider, and more often wider."], "values": {"electronic_permittivity": 5.0, "refractive_index": 2.24, "principal_refractive_indices": [2.217, 2.243, 2.25], "birefringence": 0.032, "reflectance_below_the_gap": 0.146, "electronic_polarisability_Å3_per_formula_unit": 16.0, "electronic_permittivity_tensor": [[4.96, 0, 0.06], [0, 5.06, 0], [0.06, 0, 4.98]], "born_charges_e": [{"site": "Ca", "mean": 2.44, "tensor": [[2.48, 0.13, 0.15], [0.21, 2.44, 0.12], [-0.07, 0.25, 2.4]]}, {"site": "In", "mean": 4.36, "tensor": [[4.26, 0.46, -0.65], [-0.44, 4.48, 0], [0.6, 0.18, 4.35]]}, {"site": "V", "mean": 7.37, "tensor": [[7.32, 0.51, 0.65], [-0.25, 7.45, -0.07], [-0.41, -0.19, 7.35]]}, {"site": "O1", "mean": -2.76, "tensor": [[-3.54, 1.28, -0.34], [1.35, -2.87, 0.27], [-0.35, 0.17, -1.86]]}, {"site": "O2", "mean": -2.78, "tensor": [[-2.68, -1.34, -0.35], [-1.29, -3.76, -0.53], [-0.33, -0.46, -1.9]]}, {"site": "O3", "mean": -2.77, "tensor": [[-2.04, -0.04, 0.55], [0.14, -1.77, 0.25], [0.65, 0.28, -4.49]]}]}, "structure": {"cell": {"a": 5.404, "b": 5.593, "c": 9.45, "beta": 125.08}, "sites": [["Ca", "4e", 0.2346, 0.0553, 0.7485], ["In", "2a", 0, 0, 0], ["V", "2d", 0.5, 0, 0.5], ["O", "4e", 0.172, 0.1861, 0.4534], ["O", "4e", 0.2641, 0.7207, 0.446], ["O", "4e", 0.3634, 0.0323, 0.2677]], "relaxed_in": "r²SCAN", "starting_structure": "a guess, made by putting other elements into a known structure and scaling its cell"}, "ground_state": {"method": "r²SCAN", "program": "dft", "energy_above_hull_meV_per_atom": 89, "magnetic_order": "none"}, "run_times": {"this_property": ["HSE06 single point (20 atoms, 24 k-points): 15 s on 16 vCPUs (Intel Xeon).", "HSE06 DFPT permittivity and Born charges with their ground state (20 atoms, 24 k-points, further k-points of its own for the field's response): 67 s on 16 vCPUs (Intel Xeon).", "Together these used 22 vCPU-minutes."]}}